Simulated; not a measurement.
{"material": "amorphous Ba₄₅Zn₃₂Si₂₃ oxide", "family": "optical oxide films and glasses", "design": {"base": "Ba", "second": "Si", "second_percent": 23, "third": "Zn", "third_percent": 32, "fourth": null, "fourth_percent": 0}, "nominal_atomic_percent": {"Ba": 20.18, "O": 55.16, "Si": 10.31, "Zn": 14.35}, "method": "One cell of this glass, which learned potentials quenched from the melt and DFT then relaxed. One cell's values scatter about the glass's. Springs kept the hot anions from pairing. So fast a quench leaves more disorder than a real glass has, and the composition may really crystallise or unmix. VASP then calculated the cells in r²SCAN+rVV10 at one k-point, without spin. A cell counts as relaxed if no force is over 0.15 eV/Å. A learned potential proposes how the ions follow a strain or a field, and directions in which it slides are pinned. That can leave one cell's modulus a fifth too high. The moduli are Voigt's averages, an upper bound. Neighbours are counted within 1.32 times the cation's usual distance to its three nearest anions, and their means are over the cations. The mean bond length averages each kind of bond's median. The formation energy is from the elements' crystals and molecules, whose runs had their own cutoff and k-meshes, with no correction. The electrons' responses are plain r²SCAN's. The spectrum is of independent electrons on a finer mesh, with the empty bands raised by HSE06's shift. Tauc's line is fitted where α is 30,000 to 200,000 per cm, and no gap is given where it ends well below the cells' lowest transitions. The index is at 633 nm, from ε∞ in a finite field, with that spectrum's dispersion.", "check_against_measurements": {"summary": "Against measurements on dense films and bulk glasses of oxides and oxynitrides, this method's mean error, and its root-mean-square error in a change, were: density 1% low and 5% (45 cases); Young's modulus 18% low and 21% (29 cases); index 1% high and 3% (34 cases); dielectric constant κ 3% low and 37% (76 cases); Tauc gap 13% low and 23% (31 cases, and 1 with no value). Over amorphous materials of all sorts, they were 1% high and 2% for 50 bond lengths, and 1% high and 13% for 53 coordination numbers. No formation energy or thermal conductivity was compared.", "properties": {"density": {"bar": "met", "least_change_taken_as_resolved": "12%"}, "Young's modulus": {"bar": "missed, with an error in a change of 21% (23% among films), against a bar of 11% and 64% for predicting no change", "least_change_taken_as_resolved": "26%"}, "refractive index": {"bar": "missed, with an error in a change of 4.1% among films, against a bar of 3.5% and 19% for predicting no change", "least_change_taken_as_resolved": "7%"}, "dielectric constant κ": {"bar": "missed, with an error in a change of 37% (45% among films), against a bar of 15% and 90% for predicting no change", "least_change_taken_as_resolved": "57%"}, "Tauc gap": {"bar": "missed, with an error in a change of 23%, against a bar of 9% and 39% for predicting no change", "least_change_taken_as_resolved": "26%"}, "mean bond length": {"bar": "missed, with an error in a change of 2.7% among films, against a bar of 2% and 22% for predicting no change", "least_change_taken_as_resolved": "4%"}, "mean coordination number": {"bar": "missed, with an error in a change of 13% (15% among films), against a bar of 10% and 69% for predicting no change", "least_change_taken_as_resolved": "17%"}}}, "atoms_in_the_cell": {"Ba": 20, "O": 54, "Si": 10, "Zn": 14}, "density_g_per_cm3": 5.013, "youngs_modulus_gpa": 51.316, "mean_coordination": 5.25, "mean_bond_length_angstrom": 2.37, "formation_energy_ev_per_atom": -2.718, "static_dielectric_constant": 13.314, "refractive_index": 1.811, "tauc_gap_ev": 3.716, "bulk_modulus_gpa": 58.083, "shear_modulus_gpa": 18.967, "electronic_dielectric_constant": 3.195, "hse06_gap_between_levels_at_gamma_ev": 4.196, "failures": [], "structure_from_the_learned_potential": {"cubic_cell_side_angstrom": 11.673, "positions_angstrom": {"Ba": [[10.406, 7.169, 1.849], [4.385, 6.397, 8.759], [7.186, 5.077, 1.041], [1.293, 0.691, 9.604], [1.406, 8.201, 10.802], [7.13, 10.799, 6.281], [1.99, 0.7, 5.65], [3.102, 5.8, 3.529], [7.842, 0.911, 2.319], [9.556, 2.817, 11.008], [11.209, 3.888, 3.964], [10.991, 5.672, 8.822], [8.506, 6.481, 5.853], [3.825, 3.84, 11.106], [1.737, 9.246, 3.567], [5.743, 2.186, 7.936], [4.027, 11.42, 0.826], [6.657, 8.566, 2.779], [4.573, 2.415, 3.825], [9.09, 10.539, 10.873]], "O": [[5.509, 11.356, 8.214], [6.561, 11.365, 0.001], [3.032, 3.388, 5.611], [3.603, 6.742, 6.049], [11.148, 1.089, 5.981], [0.489, 9.924, 5.941], [6.663, 3.417, 3.016], [1.153, 7.046, 5.22], [6.024, 4.856, 10.226], [7.241, 8.752, 9.867], [8.582, 5.603, 10.321], [1.497, 2.576, 7.614], [5.051, 1.606, 10.504], [6.743, 8.248, 6.166], [3.682, 3.875, 8.258], [5.758, 11.086, 3.0], [8.598, 5.209, 3.502], [10.332, 8.131, 10.446], [9.865, 0.689, 0.743], [0.732, 5.636, 11.155], [8.16, 7.648, 1.035], [8.977, 2.646, 3.992], [3.159, 11.413, 3.425], [8.194, 1.487, 6.747], [0.692, 1.826, 2.728], [7.685, 1.044, 9.753], [4.407, 9.367, 4.509], [11.362, 10.019, 2.263], [1.174, 5.116, 2.15], [0.393, 10.062, 9.125], [10.671, 1.707, 8.984], [10.019, 8.122, 4.212], [4.968, 6.442, 1.885], [4.858, 0.317, 5.318], [3.188, 2.408, 1.644], [10.546, 4.554, 1.107], [4.704, 8.871, 7.926], [2.899, 10.897, 7.749], [1.499, 0.591, 0.585], [7.889, 3.752, 8.647], [1.689, 5.178, 7.064], [7.256, 4.057, 5.533], [10.355, 7.588, 7.349], [7.016, 6.237, 8.197], [5.048, 8.83, 0.757], [9.386, 10.581, 7.968], [1.043, 3.151, 0.328], [1.8, 7.608, 7.873], [7.121, 2.333, 0.293], [3.971, 10.149, 10.092], [10.334, 4.148, 6.64], [3.736, 6.792, 11.16], [2.735, 7.896, 1.671], [8.909, 11.181, 4.353]], "Si": [[0.453, 4.677, 0.752], [7.85, 3.856, 4.032], [4.573, 10.947, 4.104], [1.628, 2.009, 1.417], [2.043, 6.707, 6.539], [6.569, 1.194, 10.935], [4.128, 7.473, 0.9], [2.533, 3.738, 7.128], [4.283, 10.376, 8.488], [7.359, 5.117, 9.335]], "Zn": [[10.779, 11.005, 6.752], [11.207, 8.15, 5.741], [10.474, 8.978, 8.661], [4.803, 8.302, 6.05], [11.419, 0.16, 1.642], [11.206, 2.569, 7.324], [8.504, 7.51, 10.809], [9.38, 1.185, 5.204], [1.511, 9.53, 7.631], [8.559, 3.416, 6.866], [9.043, 0.863, 8.371], [5.796, 9.608, 10.783], [10.11, 9.96, 3.692], [6.854, 8.214, 8.11]]}}, "structure_relaxed_by_dft": {"cubic_cell_side_angstrom": 11.677, "positions_angstrom": {"Ba": [[10.419, 7.182, 1.821], [4.372, 6.383, 8.771], [7.191, 5.106, 1.037], [1.3, 0.701, 9.615], [1.416, 8.195, 10.821], [7.142, 10.797, 6.265], [1.98, 0.717, 5.642], [3.111, 5.776, 3.534], [7.848, 0.907, 2.298], [9.541, 2.831, 11.0], [11.198, 3.913, 3.949], [10.983, 5.677, 8.833], [8.509, 6.483, 5.858], [3.848, 3.833, 11.141], [1.731, 9.242, 3.572], [5.744, 2.177, 7.941], [4.032, 11.406, 0.838], [6.65, 8.558, 2.819], [4.604, 2.411, 3.859], [9.107, 10.566, 10.849]], "O": [[5.539, 11.342, 8.227], [6.573, 11.371, 0.002], [3.041, 3.39, 5.634], [3.601, 6.734, 6.049], [11.143, 1.081, 5.987], [0.491, 9.922, 5.949], [6.668, 3.428, 2.987], [1.139, 7.024, 5.226], [6.03, 4.857, 10.226], [7.254, 8.762, 9.865], [8.585, 5.61, 10.32], [1.489, 2.567, 7.613], [5.039, 1.596, 10.51], [6.752, 8.26, 6.148], [3.679, 3.861, 8.29], [5.758, 11.085, 3.014], [8.607, 5.216, 3.505], [10.342, 8.146, 10.462], [9.875, 0.703, 0.732], [0.723, 5.644, 11.154], [8.159, 7.676, 1.045], [8.975, 2.649, 3.984], [3.15, 11.416, 3.436], [8.184, 1.491, 6.732], [0.688, 1.836, 2.737], [7.677, 1.057, 9.749], [4.395, 9.364, 4.512], [11.366, 10.01, 2.242], [1.165, 5.132, 2.15], [0.389, 10.081, 9.125], [10.67, 1.69, 8.993], [10.024, 8.116, 4.205], [4.973, 6.439, 1.897], [4.855, 0.311, 5.336], [3.2, 2.421, 1.68], [10.546, 4.544, 1.1], [4.719, 8.861, 7.931], [2.919, 10.902, 7.747], [1.519, 0.598, 0.593], [7.892, 3.762, 8.633], [1.696, 5.178, 7.099], [7.233, 4.052, 5.519], [10.351, 7.591, 7.353], [7.011, 6.253, 8.198], [5.071, 8.826, 0.763], [9.382, 10.582, 7.967], [1.068, 3.159, 0.335], [1.797, 7.619, 7.871], [7.114, 2.344, 0.285], [3.983, 10.143, 10.1], [10.336, 4.15, 6.639], [3.745, 6.784, 11.174], [2.744, 7.916, 1.668], [8.905, 11.185, 4.331]], "Si": [[0.453, 4.679, 0.749], [7.845, 3.862, 4.017], [4.566, 10.949, 4.115], [1.641, 2.015, 1.434], [2.039, 6.702, 6.544], [6.564, 1.195, 10.937], [4.139, 7.476, 0.907], [2.534, 3.734, 7.151], [4.298, 10.373, 8.496], [7.36, 5.124, 9.33]], "Zn": [[10.791, 11.009, 6.774], [11.206, 8.148, 5.742], [10.48, 8.977, 8.668], [4.8, 8.295, 6.049], [11.429, 0.165, 1.641], [11.202, 2.565, 7.33], [8.508, 7.523, 10.812], [9.384, 1.185, 5.188], [1.52, 9.543, 7.638], [8.556, 3.42, 6.847], [9.029, 0.869, 8.364], [5.817, 9.611, 10.795], [10.109, 9.957, 3.676], [6.839, 8.229, 8.104]]}}, "run_times": ["melt and quench on the learned potential PET-MAD-S 1.6 (with VASP's single points, to correct its pressure), 6 runs (96 to 101 atoms): 4,495 to 7,873 s each on 4 vCPUs (AMD EPYC, Intel Xeon).", "r²SCAN+rVV10 relaxation in VASP, 6 runs (96 to 101 atoms): 776 to 3,517 s each on 16 vCPUs (AMD EPYC, Intel Xeon).", "r²SCAN response to a field in VASP, 4 runs (96 to 98 atoms): 948 to 2,574 s each on 16 vCPUs (AMD EPYC, Intel Xeon).", "r²SCAN+rVV10 force constants in VASP, 4 runs (96 to 98 atoms): 1,524 to 2,296 s each on 16 vCPUs (AMD EPYC).", "r²SCAN+rVV10 elastic constants in VASP, 6 runs (96 to 101 atoms): 2,108 to 4,054 s each on 16 vCPUs (AMD EPYC, Intel Xeon).", "HSE06 levels in VASP, 4 runs (96 to 98 atoms): 349 to 798 s each on 16 vCPUs (AMD EPYC, Intel Xeon).", "r²SCAN optical spectrum in VASP, 4 runs (96 to 98 atoms): 756 to 1,211 s each on 16 vCPUs (AMD EPYC, Intel Xeon)."]}